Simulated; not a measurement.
{"formula": "Zr2MnRu", "space_group": "P4/mmm", "property": "magnetic ground state among collinear orders", "method": {"name": "r²SCAN", "program": "dft", "known_error": "On metals of V to Ni other than oxides and halides in our tests, it told rightly whether a magnet has a net moment or is an antiferromagnet in 82 of 96, made strong magnets' net moments 14% too large on average, and gave moments to 13 of 22 that have no magnetic order. Its competing phases and elements may have used any of our builds. Put on one zero, their energies agreed within 0.13 meV per atom in nine of ten, but about one magnetic run in fifty ended in another state."}, "notes": ["The moments are spins alone, and a site's is that within a sphere whose radius is about 0.4 of its atom's shortest bond.", "Plain r²SCAN's moments in the antiferromagnetic metals that we tested were about right where the measured ones are large, but 1 to 2 μB too high where those are about 2 μB or less. Plain r²SCAN also gives moments, small or large, to many metals that have no magnetic order."], "caution": "Some of these results are doubtful; see the notes after them.", "structure": {"cell": {"a": 4.652, "c": 3.253}, "sites": [["Zr", "2e", 0, 0.5, 0.5], ["Mn", "1a", 0, 0, 0], ["Ru", "1c", 0.5, 0.5, 0]], "relaxed_in": "r²SCAN", "starting_structure": "a calculated one from the Alexandria database"}, "values": {"magnetic_order": "antiferromagnetic", "kind_of_order_is_decided_in_this_method": true, "net_moment_μB_per_formula_unit": 0.0, "site_moments_μB": {"Mn": [3.22, -3.22]}, "list_of_orders": [{"order": "the ground state's order (spins opposed in none of the Mn–Mn pairs at 3.25 Å and all at 4.67 Å)", "energy_meV_per_magnetic_atom": -93}, {"order": "parallel spins", "energy_meV_per_magnetic_atom": 0}, {"order": "spins opposed in half of the Mn–Mn pairs at 3.25 Å and none at 4.67 Å", "energy_meV_per_magnetic_atom": 36}, {"order": "spins opposed in all of the Mn–Mn pairs at 3.25 Å and none at 4.67 Å", "energy_meV_per_magnetic_atom": 44}]}, "ground_state": {"method": "r²SCAN", "program": "dft", "energy_above_hull_meV_per_atom": 90}, "notes_on_the_results": {"notes": ["By their coarse meshes of k-points, the list's energies can be several meV off.", "Spins are parallel out to 3.25 Å, and opposed in all of the Mn–Mn pairs at 4.65 Å and in all at 5.68 Å. The spins form alternating (110) layers, 3.3 Å apart.", "This is the lowest state found from ten collinear starts. The list's distances and energies, per Mn, are from rougher runs with fewer k-points, on the structure relaxed from parallel spins. With the two compared states relaxed and with the full k-points, this state lies 82 meV per Mn below parallel spins. The list leaves out further states, from +62 up."]}}